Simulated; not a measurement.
{"material": "amorphous SiO₂/largely crystalline HfO₂ with an oxide layer of 75% Sn and 25% Na", "family": "dipole layers between amorphous silica and largely crystalline hafnia", "design": {"dopant": "Na", "codopant": "Sn", "share": 75}, "added_cations_1e14_per_cm2": {"Na": 1.81, "Sn": 5.44}, "method": "Learned potentials made this structure. NEP89 quenched the two films, and PET-MAD relaxed them, and then, with every mass set to 25 u, melted the middle of the stack at 5000 K, held it at 3200 K for 4.5 ps, cooled it to 1400 K in 9 ps and then to 100 K, and relaxed it. r²SCAN at 500 eV (PAW, Γ point, dipole correction) then relaxed it for up to 12 steps, towards 0.12 eV/Å. Atoms tagged 0 stayed where the potentials put them, and those tagged 2 moved as one body. The undoped stacks' and crystalline oxides' values were calculated beforehand in the DFT code, with the same PAW files. A threshold shift is the vacuum step of a blank, which is the same stack with a layer of HfO₂, less this stack's.", "check_against_measurements": "This method missed its check: for six elements, differences between mean shifts were 0.32 V off, where 0.25 was allowed and predicting no change gives 0.44. That supports a large change's direction, and not its size. The other quantities are unchecked. No measured shift was compared for Na. No measured shift was compared for Sn.", "limits": "There is no silicon channel, gate metal or fixed charge, and the layer was put at the interface by hand. The potentials have no explicit long-range electrostatics. PET-MAD's energies favour large dipoles more than r²SCAN's do, so it probably exaggerates differences between layers. The slab's free faces can set its gap. The melt's height is fixed by an assumed volume for each oxide, which the added thickness mostly repeats.", "note": "This is one small glass. Its step scatters from glass to glass by 0.6 to 1.2 V, depending on the layer, so only the mean of many is a prediction. A state's shares are as the DFT code divides it among the atoms, and another division would give other shares.", "zero_of_the_shifts": "The blank only adds HfO₂ to HfO₂, which should shift nothing, yet its vacuum step lies 0.26 ± 0.05 V from that of the stack with no layer, for an unknown cause. So the zero of these shifts is unsure by about that much, and those from the blank were mostly more negative than the measured ones.", "threshold_shift_of_all_cells_V": {"mean": -0.454, "standard_error": 0.077, "cells": 123, "mean_from_the_stack_with_no_layer": -0.196}, "r2SCAN": {"vacuum_step_hafnia_less_silica_eV": -0.235, "slab_gap_eV": 2.716, "highest_filled_state_shares": {"Si": 0.0, "O": 0.95, "Hf": 0.05, "Sn": 0.0, "Na": 0.0}, "lowest_empty_state_shares": {"Si": 0.04, "O": 0.57, "Hf": 0.07, "Sn": 0.31, "Na": 0.0}, "threshold_shift_V": -1.907, "largest_force_left_eV_per_angstrom": 0.097, "dopants": {"Na": {"effective_coordination_number": 4.0, "oxygen_bond_angstrom": 2.306, "share_of_its_oxygens_on_Si": 0.56, "share_of_its_oxygens_on_Hf": 0.56}, "Sn": {"effective_coordination_number": 5.06, "oxygen_bond_angstrom": 2.023, "share_of_its_oxygens_on_Si": 0.31, "share_of_its_oxygens_on_Hf": 0.69}}, "Si_O_Si_bridges": 42, "oxygens_on_one_Si": 12, "O_O_bonds": 0}, "structure_from_the_learned_potentials": {"cell_angstrom": [10.5, 10.5, 29.0], "elements": "Si Si O O O Si O Si Si O O Si O O Si O O O O O O Si O O Si Si Si Si O O O Si O O O O Si O Si O O O O O Si O O O Si O O Si O Si O O Si O O O Si O Si O O O O O Si O Si O Hf O Hf O O O O O O O O O Hf Hf Hf Hf O O O O O O O Hf Hf Hf O O O O O Hf Hf O O O O Hf O Hf O O O Hf O Hf Hf O Hf O O Hf O O O O Hf Hf Hf O Hf O O O O O Hf O Hf O O O Sn O O Sn Sn O O O Na O Sn O O O O Na O Sn O Sn O", "tags": "110100111011100001001011010000100110001000000011011111000101111100111011111111111121212121222112112221222221222212122122121212212121112121111222111111111111111111111", "positions_angstrom": [[7.602, 3.429, 12.994], [5.729, 7.535, 9.447], [6.332, 1.3, 5.15], [3.636, 4.753, 12.092], [5.314, 8.679, 8.357], [4.929, 1.329, 6.003], [5.249, 1.183, 11.706], [7.318, 3.637, 10.271], [1.199, 0.357, 12.307], [9.841, 3.925, 6.877], [5.849, 4.313, 10.559], [6.874, 1.116, 11.542], [1.304, 3.692, 11.488], [1.359, 10.039, 5.396], [8.41, 9.022, 7.344], [3.289, 8.158, 5.577], [5.456, 6.79, 6.373], [8.202, 4.032, 11.605], [3.045, 9.826, 7.589], [9.927, 9.384, 6.915], [4.476, 6.642, 9.95], [8.284, 3.799, 7.338], [2.938, 2.148, 10.161], [0.396, 5.026, 18.136], [10.483, 0.13, 6.042], [9.812, 4.21, 15.304], [7.74, 1.018, 5.924], [6.879, 6.454, 7.068], [4.402, 2.863, 6.084], [0.426, 1.409, 6.912], [0.577, 1.291, 11.076], [3.821, 6.833, 6.356], [3.861, 0.31, 5.313], [5.816, 6.332, 12.272], [3.759, 3.344, 15.238], [8.003, 7.577, 6.739], [0.567, 2.962, 7.303], [3.082, 6.84, 7.834], [1.317, 2.518, 10.318], [7.867, 2.301, 6.911], [8.279, 9.181, 8.936], [9.19, 0.723, 5.17], [6.716, 6.516, 8.687], [3.444, 5.372, 5.729], [4.472, 10.071, 8.363], [1.948, 3.514, 6.729], [0.015, 8.318, 14.154], [4.107, 10.346, 9.909], [2.856, 9.693, 5.959], [0.469, 3.103, 15.181], [7.152, 2.032, 10.24], [3.461, 5.813, 8.988], [6.517, 8.219, 10.656], [4.625, 4.527, 15.925], [8.104, 3.951, 8.93], [0.556, 2.949, 8.921], [3.469, 4.04, 6.679], [1.136, 9.362, 11.714], [7.447, 10.14, 6.706], [8.93, 3.959, 16.63], [5.275, 4.846, 12.003], [2.825, 0.724, 12.285], [2.13, 5.093, 11.48], [6.131, 0.995, 15.694], [3.98, 4.497, 8.184], [5.157, 0.792, 7.537], [2.206, 5.471, 9.914], [7.728, 10.273, 11.336], [3.787, 0.996, 11.002], [7.414, 4.981, 6.643], [7.995, 8.9, 10.521], [9.099, 7.929, 11.186], [9.115, 4.018, 18.724], [2.395, 0.915, 15.893], [7.447, 1.185, 19.76], [3.771, 2.656, 18.006], [9.303, 0.129, 19.752], [8.495, 3.785, 14.292], [1.966, 8.034, 20.051], [2.097, 8.051, 16.356], [5.814, 2.495, 20.175], [9.369, 7.941, 20.175], [2.347, 9.548, 23.842], [0.612, 2.475, 18.036], [2.345, 2.864, 22.316], [4.159, 1.561, 16.368], [5.844, 8.113, 22.322], [0.632, 6.425, 19.728], [4.095, 6.71, 21.836], [5.916, 3.685, 16.415], [9.346, 9.544, 23.846], [7.595, 9.232, 22.029], [2.344, 1.488, 23.789], [9.373, 2.61, 20.188], [9.11, 8.788, 16.323], [4.097, 0.199, 23.414], [2.134, 3.922, 18.42], [3.996, 7.396, 16.243], [2.345, 6.738, 23.791], [0.595, 9.231, 22.026], [0.598, 6.71, 21.835], [7.768, 2.368, 18.171], [0.595, 3.981, 22.023], [5.845, 2.865, 22.316], [7.596, 0.197, 23.415], [2.343, 4.296, 23.843], [7.594, 6.712, 21.836], [5.144, 5.914, 15.149], [4.094, 1.46, 21.832], [7.596, 5.448, 23.415], [0.598, 1.46, 21.831], [9.346, 2.864, 22.316], [3.648, 5.336, 17.015], [5.847, 4.293, 23.845], [5.968, 7.72, 20.155], [4.095, 5.448, 23.417], [7.597, 1.46, 21.832], [7.37, 9.765, 15.768], [0.596, 5.447, 23.414], [9.346, 6.735, 23.789], [2.147, 9.037, 18.386], [4.096, 3.982, 22.028], [3.981, 8.141, 14.358], [9.346, 8.114, 22.32], [2.33, 0.16, 19.593], [4.098, 9.234, 22.025], [9.345, 1.484, 23.785], [0.614, 0.732, 13.746], [2.346, 8.114, 22.319], [5.819, 9.007, 18.544], [0.596, 0.199, 23.412], [2.324, 5.319, 19.743], [4.147, 1.371, 19.654], [4.403, 0.176, 17.887], [5.845, 9.542, 23.85], [7.333, 4.964, 18.829], [9.346, 4.294, 23.843], [0.451, 10.339, 17.709], [7.488, 2.488, 16.27], [3.968, 8.063, 18.191], [0.566, 1.254, 19.621], [5.846, 1.482, 23.783], [7.596, 3.982, 22.026], [5.843, 6.733, 23.791], [0.171, 7.532, 15.934], [7.506, 1.811, 12.881], [1.326, 6.212, 12.291], [7.726, 6.599, 19.821], [0.417, 1.123, 15.82], [5.808, 10.477, 19.966], [8.874, 0.996, 15.727], [6.044, 3.928, 13.137], [2.233, 2.788, 13.719], [5.773, 8.577, 16.405], [5.708, 7.502, 13.789], [9.441, 5.396, 20.196], [0.304, 7.727, 18.041], [7.15, 8.761, 14.036], [10.311, 5.721, 15.177], [4.324, 6.181, 19.705], [7.43, 10.272, 17.902], [0.186, 7.807, 12.334], [2.289, 2.653, 20.11], [9.216, 9.119, 18.395], [7.62, 7.828, 18.245]]}, "structure_after_r2SCAN": {"cell_angstrom": [10.5, 10.5, 29.0], "elements": "Si Si O O O Si O Si Si O O Si O O Si O O O O O O Si O O Si Si Si Si O O O Si O O O O Si O Si O O O O O Si O O O Si O O Si O Si O O Si O O O Si O Si O O O O O Si O Si O Hf O Hf O O O O O O O O O Hf Hf Hf Hf O O O O O O O Hf Hf Hf O O O O O Hf Hf O O O O Hf O Hf O O O Hf O Hf Hf O Hf O O Hf O O O O Hf Hf Hf O Hf O O O O O Hf O Hf O O O Sn O O Sn Sn O O O Na O Sn O O O O Na O Sn O Sn O", "tags": "110100111011100001001011010000100110001000000011011111000101111100111011111111111121212121222112112221222221222212122122121212212121112121111222111111111111111111111", "positions_angstrom": [[7.502, 3.389, 12.96], [5.718, 7.528, 9.446], [6.332, 1.3, 5.15], [3.583, 4.74, 12.03], [5.314, 8.679, 8.357], [4.929, 1.329, 6.003], [5.212, 1.143, 11.698], [7.276, 3.618, 10.248], [1.137, 0.324, 12.318], [9.841, 3.925, 6.877], [5.814, 4.314, 10.511], [6.834, 1.08, 11.521], [1.254, 3.676, 11.463], [1.359, 10.039, 5.396], [8.41, 9.022, 7.344], [3.289, 8.158, 5.577], [5.456, 6.79, 6.373], [8.139, 4.004, 11.593], [3.045, 9.826, 7.589], [9.927, 9.384, 6.915], [4.463, 6.637, 9.944], [8.284, 3.799, 7.338], [2.911, 2.128, 10.164], [-0.01, 4.693, 18.2], [10.483, 0.13, 6.042], [9.545, 4.112, 15.372], [7.74, 1.018, 5.924], [6.879, 6.454, 7.068], [4.402, 2.863, 6.084], [0.426, 1.409, 6.912], [0.551, 1.252, 11.055], [3.821, 6.833, 6.356], [3.861, 0.31, 5.313], [5.755, 6.294, 12.295], [3.482, 3.17, 15.194], [8.003, 7.577, 6.739], [0.567, 2.962, 7.303], [3.082, 6.84, 7.834], [1.291, 2.484, 10.316], [7.867, 2.301, 6.911], [8.279, 9.181, 8.936], [9.19, 0.723, 5.17], [6.716, 6.516, 8.687], [3.444, 5.372, 5.729], [4.472, 10.071, 8.363], [1.948, 3.514, 6.729], [-0.323, 8.187, 14.114], [4.082, 10.338, 9.899], [2.856, 9.693, 5.959], [0.206, 3.015, 15.258], [7.104, 2.012, 10.221], [3.446, 5.81, 8.99], [6.504, 8.2, 10.653], [4.322, 4.387, 15.864], [8.104, 3.951, 8.93], [0.556, 2.949, 8.921], [3.469, 4.04, 6.679], [1.119, 9.314, 11.746], [7.447, 10.14, 6.706], [8.589, 3.825, 16.64], [5.216, 4.819, 11.959], [2.773, 0.686, 12.282], [2.08, 5.076, 11.449], [5.835, 0.856, 15.664], [3.98, 4.497, 8.184], [5.157, 0.792, 7.537], [2.169, 5.472, 9.885], [7.713, 10.255, 11.319], [3.744, 0.969, 11.011], [7.414, 4.981, 6.643], [7.979, 8.879, 10.515], [9.091, 7.897, 11.132], [8.647, 3.811, 18.732], [2.089, 0.703, 15.952], [7.066, 0.957, 19.723], [3.426, 2.48, 17.983], [8.914, -0.107, 19.751], [8.315, 3.765, 14.281], [1.564, 7.777, 20.038], [1.747, 7.92, 16.318], [5.435, 2.271, 20.133], [8.984, 7.704, 20.14], [1.943, 9.302, 23.812], [0.294, 2.112, 17.896], [1.941, 2.618, 22.286], [3.851, 1.392, 16.355], [5.44, 7.866, 22.292], [0.235, 6.158, 19.718], [3.691, 6.463, 21.806], [5.629, 3.582, 16.366], [8.942, 9.298, 23.817], [7.191, 8.985, 21.999], [1.94, 1.242, 23.759], [9.001, 2.376, 20.131], [8.742, 8.588, 16.307], [3.693, -0.048, 23.384], [1.761, 3.674, 18.409], [3.634, 7.238, 16.191], [1.942, 6.492, 23.762], [0.191, 8.985, 21.996], [0.194, 6.464, 21.805], [7.367, 2.163, 18.119], [0.191, 3.735, 21.994], [5.441, 2.618, 22.287], [7.192, -0.049, 23.385], [1.939, 4.05, 23.813], [7.19, 6.465, 21.806], [4.837, 5.771, 15.083], [3.69, 1.214, 21.803], [7.192, 5.202, 23.385], [0.194, 1.213, 21.801], [8.942, 2.617, 22.286], [3.32, 5.193, 16.925], [5.443, 4.046, 23.816], [5.569, 7.503, 20.114], [3.691, 5.202, 23.387], [7.193, 1.213, 21.802], [7.053, 9.638, 15.754], [0.192, 5.201, 23.384], [8.942, 6.488, 23.759], [1.755, 8.781, 18.395], [3.692, 3.736, 21.998], [3.627, 7.972, 14.293], [8.942, 7.867, 22.29], [1.988, -0.078, 19.549], [3.695, 8.988, 21.995], [8.942, 1.237, 23.755], [0.501, 0.711, 13.726], [1.943, 7.868, 22.289], [5.452, 8.809, 18.512], [0.192, -0.048, 23.382], [1.965, 5.098, 19.687], [3.79, 1.151, 19.625], [4.158, 0.038, 17.861], [5.441, 9.296, 23.821], [6.875, 4.756, 18.834], [8.942, 4.048, 23.814], [0.074, 10.045, 17.776], [7.167, 2.352, 16.219], [3.604, 7.898, 18.142], [0.184, 0.983, 19.594], [5.443, 1.236, 23.754], [7.192, 3.736, 21.996], [5.439, 6.487, 23.762], [-0.168, 7.433, 15.906], [7.455, 1.773, 12.86], [1.278, 6.186, 12.275], [7.311, 6.392, 19.799], [0.135, 1.064, 15.94], [5.438, 10.244, 19.969], [8.603, 0.859, 15.737], [5.936, 3.851, 13.071], [1.87, 2.751, 13.739], [5.434, 8.406, 16.337], [5.407, 7.406, 13.827], [9.003, 5.184, 20.178], [-0.062, 7.436, 18.002], [6.827, 8.695, 14.004], [10.078, 5.603, 15.238], [3.964, 5.942, 19.671], [7.073, 10.063, 17.895], [0.133, 7.778, 12.327], [1.852, 2.418, 20.059], [8.844, 8.871, 18.396], [7.233, 7.609, 18.214]]}, "run_times": ["melt and quench of 2 cells with the learned potential PET-MAD, 64 runs (165 atoms): 2,116 to 9,102 s each on 4 vCPUs (AMD EPYC, Intel Xeon).", "r²SCAN relaxation, 128 runs (165 atoms): 138 to 1,027 s each on 16 vCPUs (AMD EPYC, Intel Xeon).", "HSE06 single point, 4 runs (165 atoms): 750 to 912 s each on 16 vCPUs (Intel Xeon)."]}